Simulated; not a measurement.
{"formula": "Pt2AgGa", "space_group": "P4/mmm", "property": "relaxed structure and formation energy", "method": {"name": "r²SCAN", "program": "our DFT code", "known_error": "On alloys and other crystals with few anions or none in our tests, it missed measured formation enthalpies by 0.05 eV per atom and volumes by 1.5% on average. Its competing phases and elements may have used any of our builds. Put on one zero, their energies agreed within 0.13 meV per atom in nine of ten, but about one magnetic run in fifty ended in another state."}, "notes": ["A learned potential took the relaxation's first steps, and DFT finished it. No distortion of lower symmetry was looked for, except any that an order of spins or orbitals brings, so the crystal may be unstable against one.", "The values with spin–orbit coupling rest on a further run, with no atom moved. All the others leave it out. In our tests on six compounds, our DFT code and VASP differed by 0.01 eV per atom on average in the coupling's effect on the formation energy.", "The hull is built from a list of measured and predicted phases of these elements, in the same method. Most of those were relaxed by a learned potential and then loosely by DFT, which in a few left the potential's cell as it was.", "In our tests the cohesive energies of 22 transition metals missed by 0.4 eV per atom on average, and a compound carries its elements' errors in proportion.", "The states at the Fermi level are averaged over about 0.1 eV.", "The formation energy is relative to fcc Pt, fcc Ag and α-Ga."], "caution": "Some of these results are doubtful; see the notes after them.", "values": {"formation_energy_eV_per_atom": -0.429, "energy_above_hull_meV_per_atom": 3, "cohesive_energy_eV_per_atom": 4.7, "band_gap_eV": 0.0, "states_at_fermi_level_per_eV_per_atom": 0.21, "unenhanced_sommerfeld_coefficient_mJ_per_K2_per_mol_of_atoms": 0.5, "density_g_per_cm3": 15.31, "volume_Å3_per_atom": 15.39, "magnetic_order": "none", "formation_energy_with_spin_orbit_eV_per_atom": -0.396, "band_gap_with_spin_orbit_eV": 0.0, "states_at_fermi_level_with_spin_orbit_per_eV_per_atom": 0.22, "dimensions_of_bonding": 3, "is_polar": false, "nearest_neighbours_Å": {"Pt–Ga": 2.6, "Ag–Ag": 2.89}, "neighbours": {"Pt": "4 Ga at 2.60 Å, 4 Pt at 2.89 Å and 4 Ag at 2.91 Å", "Ag": "4 Ag at 2.89 Å and 8 Pt at 2.91 Å [cuboctahedron]", "Ga": "8 Pt at 2.60 Å and 4 Ga at 2.89 Å [distorted cuboctahedron]"}, "shortest_distances_of_other_pairs_Å": {"Ag–Ga": 3.68}, "lowest_mixture_of_other_formulas": [{"formula": "Pt2Ga", "space_group": "Pnma", "share_of_atoms": 0.75, "formation_energy_eV_per_atom": -0.576, "structure_is_by_analogy": true}, {"formula": "Ag", "share_of_atoms": 0.25}], "energy_above_that_mixture_meV_per_atom": 3}, "structure": {"cell": {"a": 2.893, "c": 7.354}, "sites": [["Pt", "2g", 0, 0, 0.2811], ["Ag", "1c", 0.5, 0.5, 0], ["Ga", "1d", 0.5, 0.5, 0.5]], "relaxed_in": "r²SCAN", "before_relaxation": {"source": "a calculated one from the Alexandria database", "space_group": "P4/mmm", "cell": {"a": 2.924, "c": 7.413}, "sites": [["Pt", "2g", 0, 0, 0.2808], ["Ag", "1c", 0.5, 0.5, 0], ["Ga", "1d", 0.5, 0.5, 0.5]]}}, "notes_on_the_results": {"notes": ["Learned potentials relaxed some other structures of this formula and put them higher, and DFT didn't calculate them, so one may still be lower. Of those with another symmetry than this one, the nearest is in space group Fm-3m, and is estimated to lie about 160 meV per atom higher.", "The relaxed crystal is itself among the listed phases, one from Alexandria.", "No lower state came from starting with parallel spins."]}, "run_times": {"relaxation_and_ground_state": ["The learned potential PET-MAD, first guess at the structure, which DFT may not use (4 atoms): 9 s on 4 vCPUs (Intel Xeon).", "Our DFT code, r²SCAN single point, 4 runs (4 atoms): from 4 s (486 k-points, light settings) to 10 s (486 k-points, spin-polarised, light settings) on 4 vCPUs, summing to 26 s.", "Our DFT code, r²SCAN relaxation, 2 runs (4 atoms): 10 s (588 k-points, 5 steps) and 66 s (3,468 k-points, 6 steps) on 4 vCPUs.", "Our DFT code, r²SCAN single point with band energies (4 atoms, 726 k-points, bands at 329 k-points): 17 s on 4 vCPUs (Intel Xeon Platinum 8259CL).", "Our DFT code, r²SCAN single point with density of states (4 atoms, 2,250 k-points): 17 s on 4 vCPUs (Intel Xeon 6975P-C).", "Our DFT code, r²SCAN+SOC single point with density of states (4 atoms, 2,250 k-points): 62 s on 4 vCPUs (Intel Xeon Platinum 8259CL).", "Together these used 14 vCPU-minutes."]}}